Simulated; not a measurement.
{"step": "Ir(acac)(CO)2* + O* → Ir(CO)2* + CH3C(O)2CHC(CH3)O*", "abbreviations": {"acac": "acetylacetonate, C5H7O2"}, "face": "Ir(211)", "about": "Part of a network of reactions for the thermal atomic layer deposition of Ir on itself. The slab was cut from the crystal at rev-vdW-DF2's lattice (a = 3.859 Å), and is 8.5 Å thick, with its lowest 50% of atoms held. It has (111) terraces three atoms wide, between (100) steps. In rev-vdW-DF2's tests of this slab with Cl, CO and an adatom, a finer k-mesh than the energies' moved an energy of adsorption by up to 0.008 eV (0.4%), a wider cell (where the site was the same) by 0.009 eV (0.5%), and more held layers by 0.02 eV (1.2%), where the percentages are of those energies' mean size.", "method": "Plane-wave PAW DFT in our DFT code. rev-vdW-DF2 made the structures and vibrations, from starts that learned potentials proposed, and r²SCAN+rVV10, optB88-vdW and RPBE are single points on those structures. optB88-vdW is close kin to rev-vdW-DF2, so their agreement shows little, and RPBE has no dispersion, so it binds large fragments too weakly. A star marks what is adsorbed. Each fragment is alone in its cell on a clean face, where a film that grows is crowded and rough. Energies are electronic, with no zero-point energy unless they say so. The slab is Ir120, with its lowest 60 atoms held, in a cell of 1.82 nm² by 27.5 Å, with a dipole correction. Its k-mesh is 2×2 shifted for structures and 2×2 shifted for energies, which are extrapolated from a Gaussian smearing of 0.2 eV. Each energy had a search for lower electronic states. rev-vdW-DF2's also tested for a magnet, and the other methods have spin only where it found one. Wavenumbers are with the slab held still, so by the reduced mass the stretch of a bond to one of its atoms is too low, by up to about half where that atom is much the lighter. Reactants and products are each at their lowest found, and apart, from runs that aren't among those timed here. For a metal complex that any cycle doses, a whole silane, H2, O2, O3 and N2O, that is only among the forms in which it lands from the gas. Atoms count as bonded within 1.22 times the sum of their covalent radii plus 0.1 Å, and hollows of different stacking aren't told apart.", "search": "The learned potential PET-MAD began 32 scans, and refined the lowest. Another learned potential climbed from 32 copies of the lowest tops. DFT tried 1 of the lowest paths, and a lower one may exist. Moves between sites and conformers are taken to be faster than the step. One calculator jumped between all these structures, which is the likely cause of any warning on its trajectory's energy.", "known_errors": ["Against 15 barriers of small molecules on Ru, Rh, Ir and NiAl, derived from measurements (three are those of functionals that match molecular beams, one of them RPBE), the mean absolute error was 0.41 eV (46% of the mean size) in rev-vdW-DF2, 0.50 (55%) in r²SCAN+rVV10, 0.35 (39%) in optB88-vdW and 0.16 (18%) in RPBE. On average rev-vdW-DF2 put the 7 from the gas 0.56 eV (77%) too low, the 5 splittings on the surface 0.29 eV (31%) too low and the 3 recombinations 0.28 eV (22%) too high. In rev-vdW-DF2, 29 differences between them of over 0.2 eV (0.87 on average) were 58% off, and 86% had the right sign. So rev-vdW-DF2 missed our pass mark (0.2 eV and 25%, with differences under 50% off and 85% right in sign). RPBE met it. Trends between faces are barely tested. No measured case had a halogen, a precursor or a large ligand, or was on Mo or a silicide.", "In all 26 whole reactions that were checked against tabulated enthalpies (of metal halides, carbonyls and RuO₄), all four methods put the way from the gaseous precursor to the film too far uphill, by a mean 1.6 to 1.9 eV a molecule (47% to 57% of the mean size). Their spread doesn't show this error, and how it's shared among the steps is unknown.", "A random 162 steps were searched again on PET-MAD alone, about three times as hard and from another seed. In rev-vdW-DF2 its top was over 0.1 eV lower (about 14% of a typical barrier) in 24, and that much higher in 11. Only 10 of the lower ones were converged saddles that lead to the products, and those were at most 0.5 eV lower.", "As a test of the program alone, VASP made r²SCAN+rVV10 single points on the same structures for 1099 steps of smaller fragments without spin. Its barriers differed from our DFT code's by a mean 0.004 eV (0.6% of their mean size), and by at most 0.03."], "outcome": "The top is a saddle that was converged on DFT's forces, with a negative curvature along its mode. DFT relaxations from its two sides gave the structures before and after it. Those could stop at 0.05 eV/Å, so either may be a shelf and no true minimum. It's the highest point of a path of several stages, not all of which DFT followed. The saddle's mode hardly changes the reacting Ir–O or C–O distance, so it's mainly another motion, such as a turn, a slide or an approach to the slab.", "reaction_energy_eV": {"rev-vdW-DF2": 0.47, "r²SCAN+rVV10": 0.56, "optB88-vdW": 0.56, "RPBE": 0.39, "range": "0.17 eV, 34% of their mean size (0.09 eV without RPBE)", "signs": "agree"}, "in_rev-vdW-DF2": {"apart": {"Ir(acac)(CO)2*": "Ir to 5 Ir; C to 1 Ir (×3); O to 1 Ir", "O*": "O to 2 Ir", "Ir(CO)2*": "Ir to 5 Ir; C to 1 Ir", "CH3C(O)2CHC(CH3)O*": "C to 1 Ir (×2); O to 1 Ir (×3)"}, "along_the_path": {"before": {"eV_against_the_top_on_the_structures_mesh": -0.14, "parting_Ir1–O15_Å": 2.28, "forming_C6–O20_Å": 1.42, "bonded": "Ir to 5 Ir; O to 1 Ir (×3); C to 1 Ir (×3)"}, "top": {"eV_against_the_top_on_the_structures_mesh": 0.0, "parting_Ir1–O15_Å": 2.46, "forming_C6–O20_Å": 1.41, "bonded": "Ir to 5 Ir; O to 1 Ir (×3); C to 2 Ir; C to 1 Ir (×2)"}, "after": {"eV_against_the_top_on_the_structures_mesh": -0.87, "parting_Ir1–O15_Å": 3.44, "forming_C6–O20_Å": 1.41, "bonded": "Ir to 5 Ir; O to 1 Ir (×3); C to 1 Ir (×3)"}}, "at_the_top": {"bonds_to_the_slab_Å": {"Ir1–Ir(s)": [2.7, 2.7, 2.72, 2.77, 2.77], "O7–Ir(s)": [1.96], "C8–Ir(s)": [2.39, 2.5], "C10–Ir(s)": [2.18], "O15–Ir(s)": [2.26], "C16–Ir(s)": [1.99], "O20–Ir(s)": [2.04]}, "own_bonds_Å": {"C2–C6": 1.51, "C6–O7": 1.44, "C6–C8": 1.54, "C8–C10": 1.48, "C10–C11": 1.52, "C10–O15": 1.39, "Ir1–C16": 2.1, "C16–O17": 1.18, "Ir1–C18": 1.86, "C18–O19": 1.16, "C6–O20": 1.41}, "bader_charge_e": -1.22, "bader_charges_e": {"Ir1": 0.37, "C2": 0.03, "C6": 0.94, "O7": -0.85, "C8": -0.14, "C10": 0.44, "C11": 0.03, "O15": -0.96, "C16": 0.81, "O17": -1.06, "C18": 0.93, "O19": -1.1, "O20": -0.91}, "work_function_eV": {"clean": 5.53, "with_it": 5.37}, "d_band_centre_of_the_bonded_atoms_when_clean_eV": -2.08, "largest_move_of_a_slab_atom_Å": 0.17, "wavenumbers_cm-1": "110i 46 62 63 85 95 100 122 136 174 181 190 207 213 224 256 274 294 313 371 393 407 420 437 460 487 496 508 523 540 567 662 708 771 819 839 878 950 992 1042 1089 1098 1122 1189 1247 1334 1349 1410 1420 1425 1435 1807 1975 2915 2962 2974 2990 3035 3047 3061", "structure_Å": "Ir1 0.00 0.00 0.90; C2 5.44 0.94 3.81; H3 6.52 1.10 3.88; H4 4.93 1.74 4.37; H5 5.19 -0.03 4.26; C6 5.04 0.95 2.35; O7 5.72 -0.13 1.69; C8 3.58 0.72 1.94; H9 3.06 -0.19 2.30; C10 2.80 1.96 1.79; C11 2.84 3.03 2.86; H12 3.87 3.28 3.15; H13 2.34 3.94 2.48; H14 2.28 2.68 3.74; O15 1.53 1.90 1.22; C16 -1.52 1.10 1.84; O17 -1.59 1.57 2.92; C18 0.47 -1.11 2.31; O19 0.78 -1.81 3.17; O20 5.39 2.17 1.72; Ir(s) 0.35 -1.36 -1.41; Ir(s) -0.22 1.36 -1.42; Ir(s) 2.19 0.41 -0.75; Ir(s) -1.87 -1.77 0.02; Ir(s) -2.48 0.94 0.10; Ir(s) 4.59 -0.45 0.13; Ir(s) 4.15 2.31 0.11; Ir(s) 1.68 3.13 -0.68"}}, "notes": ["Whatever has over nine atoms other than H is in a wider cell than the rest. Each energy is taken against its own cell's clean slab."], "run_times": ["a search for a fragment's poses with the learned potential PET-MAD (139 atoms): 2,344 s on 16 vCPUs (Intel Xeon).", "a search for a step's saddles with the learned potential PET-MAD (140 atoms): 4,351 s on 16 vCPUs (Intel Xeon).", "rev-vdW-DF2 search for a saddle and its ends in our DFT code, with the learned potential PET-MAD choosing the steps (140 atoms): 2,420 s on 16 vCPUs (AMD EPYC).", "rev-vdW-DF2 relaxation of a slab in our DFT code (120 atoms): 117 s on 16 vCPUs (AMD EPYC).", "rev-vdW-DF2 single point on a slab in our DFT code, with a search for lower electronic states, 3 runs (120 to 140 atoms): 104 to 699 s each on 16 vCPUs (AMD EPYC).", "r²SCAN+rVV10 single point on a slab in our DFT code, with a search for lower electronic states, 2 runs (120 to 140 atoms): 311 to 636 s each on 16 vCPUs (AMD EPYC, Intel Xeon).", "optB88-vdW single point on a slab in our DFT code, with a search for lower electronic states, 2 runs (120 to 140 atoms): 120 to 173 s each on 16 vCPUs (AMD EPYC, Intel Xeon).", "RPBE single point on a slab in our DFT code, with a search for lower electronic states, 2 runs (120 to 140 atoms): 76 to 77 s each on 16 vCPUs (AMD EPYC).", "searches for saddles and their ends with a learned potential, and not DFT (140 atoms): 62 s on one shared H100.", "rev-vdW-DF2 force constants of an adsorbate by finite differences in our DFT code, 4 runs (140 atoms): 1,412 to 3,006 s each on 16 vCPUs (AMD EPYC, Intel Xeon)."]}